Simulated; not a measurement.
{"layers_of": "C", "formula": "C", "series": "Only the coverage changes.", "face": "CoSi₂(110)", "about": "Part of a network of reactions for the thermal atomic layer deposition of CoSi2 on itself. The slab was cut from the crystal at rev-vdW-DF2's lattice (a = 5.349 Å), and is 7.6 Å thick, with its lowest 60% of atoms held and Co and Si outermost. In rev-vdW-DF2 its surface energy is 16% above that of the lowest face that was tried, (111), at chemical potentials midway between those of the film's equilibria with its two neighbouring solids. In rev-vdW-DF2's tests of this slab with Cl, CO and an adatom, a finer k-mesh than the energies' moved an energy of adsorption by up to 0.03 eV (1.8%), a wider cell (where the site was the same) by 0.02 eV (1.3%), and more held layers by 0.03 eV (1.8%), where the percentages are of those energies' mean size.", "method": "Plane-wave PAW DFT in our DFT code. rev-vdW-DF2 made the structures and vibrations, from starts that learned potentials proposed, and r²SCAN+rVV10, optB88-vdW and RPBE are single points on those structures. optB88-vdW is close kin to rev-vdW-DF2, so their agreement shows little. RPBE has no dispersion, so it binds large fragments too weakly, to the slab and to each other. A star marks what is adsorbed. Energies are electronic, with no zero-point energy unless they say so. PET-MAD ran with D3 dispersion. The slab is Co30Si60, with its lowest 54 atoms held, in a cell of 1.21 nm² by 22.5 Å, with a dipole correction. Its k-mesh is 2×2 shifted for structures and 3×3 shifted for energies, which are extrapolated from a Gaussian smearing of 0.2 eV. Each energy had a search for lower electronic states. rev-vdW-DF2's also tested for a magnet, and the other methods have spin only where it found one. Each layer is the lowest that was found with every copy whole and touching the slab, and with no atom of the slab over about 1.8 Å from its site. It has to repeat with the cell, so an order that doesn't fit is missed. Copies may not come within bonding distance, of about 1.25 single bonds, except by metal, Si or B atoms, or as bare P. Nothing here tests a layer against breaking up, or against a compound of the film.", "known_errors": ["Against 9 binding energies of H, O and small molecules on Ru, Rh and Ir, derived from measurements, the mean absolute error was 0.33 eV (29% of the mean size) in rev-vdW-DF2, 0.49 (43%) in r²SCAN+rVV10, 0.33 (29%) in optB88-vdW and 0.29 (25%) in RPBE. In rev-vdW-DF2, all of them were too strong. RPBE's error is mostly that of NH₃ and two alkanes, which it binds too weakly or not at all. In rev-vdW-DF2, 7 differences between them of over 0.2 eV (0.61 on average) were 25% off, and 100% had the right sign. So rev-vdW-DF2 missed our pass mark (0.2 eV and 25%, with differences under 50% off and 85% right in sign). Trends between faces are barely tested. No measured case had a halogen, a precursor or a large ligand, or was on Mo or a compound.", "Against the 7 densest layers seen in vacuum on Ru and Rh, the mean absolute error was 0.10 of a layer (17% of the mean size) in rev-vdW-DF2, 0.14 (23%) in r²SCAN+rVV10, 0.10 (17%) in optB88-vdW and 0.08 (14%) in RPBE. Ours end where one more molecule binds by under 30 kT, partly at assumed temperatures, and Cl's and Br's were 56% and 31% too dense in rev-vdW-DF2, though slow sticking may limit the measured ones. Against 2 measured falls of binding with coverage on Ru, the mean absolute error was 0.18 eV (41% of the mean size) in rev-vdW-DF2, 0.15 (34%) in r²SCAN+rVV10, 0.18 (40%) in optB88-vdW and 0.07 (16%) in RPBE. So rev-vdW-DF2 met our pass mark (20% in the layers, and 0.2 eV and 50% in the falls). No measured case was of a large ligand, or on Mo or a compound.", "For 42 random fragments and faces, a search twice as long from another seed differed by 0.010 eV a copy on average over 216 counts (4% of their mean change with coverage), and 0.24 at worst, where no atom of the slab had moved by over 0.8 Å. Where one had, it was 0.037 eV a copy on average over 69 counts (11% of their mean change with coverage), and 0.23 at worst.", "In 54 random cases with no spin in the narrower cells, VASP's r²SCAN+rVV10 gave the changes in a copy's mean energy with coverage within 0.011 eV of this program's on average (2.4% of their mean size), and 0.05 eV at worst."], "search": "At each count the learned potential PET-MAD began 64 to 80 relaxations, of ordered and random arrangements and of changes to the lowest. Another learned potential also ranked the lowest, with short anneals. DFT relaxed up to 4 of each count, and a lower one may exist.", "reaction": "CH4(g) → C* + 2 H2(g)", "how_to_read": "A further copy's energy is the mean for those added since the row before. Structures have z from the clean slab's highest atom. Only the last listed copy vibrates, with everything else still, and it needn't be a typical one.", "clean_face_in_rev-vdW-DF2": {"sides_Å": [[11.35, 0.0], [-3.78, 10.7]], "repeats_of_its_smallest_cell": 6, "work_function_eV": 5.09, "highest_atoms_Å": "Co 0.63 6.24 -1.92; Co 5.67 8.02 -1.92; Co 1.89 2.67 -1.93; Co 6.94 4.46 -1.93; Co -0.63 9.81 -1.93; Co 8.20 0.89 -1.92; Si 1.27 8.47 -1.87; Si 6.31 10.26 -1.87; Si 2.53 4.91 -1.87; Si 7.57 6.69 -1.87; Si 3.79 1.34 -1.87; Si 8.84 3.12 -1.87; Si -1.27 7.58 -1.87; Si 3.77 9.36 -1.87; Si -0.01 4.01 -1.87; Si 5.03 5.79 -1.87; Si 1.25 0.44 -1.87; Si 6.29 2.23 -1.87; Co -2.52 7.13 0.00; Co 2.52 8.92 0.00; Co -1.26 3.57 0.00; Co 3.78 5.35 0.00; Co 0.00 0.00 0.00; Co 5.04 1.78 0.00; Si -0.63 5.80 -0.04; Si 4.41 7.58 -0.04; Si 0.64 2.23 -0.03; Si 5.68 4.01 -0.04; Si -1.88 9.37 -0.03; Si 6.94 0.45 -0.04; Si 1.89 6.68 -0.04; Si 6.93 8.47 -0.04; Si 3.15 3.12 -0.03; Si 8.19 4.90 -0.03; Si 0.62 10.25 -0.03; Si 9.45 1.33 -0.04"}, "layers": [{"copies": 1, "per_nm²": 0.8, "each_further_copy_eV": {"rev-vdW-DF2": 2.22, "r²SCAN+rVV10": 2.24, "optB88-vdW": 2.21, "RPBE": 2.46, "range": "0.25 eV, 11% of their mean size (0.03 eV without RPBE)", "signs": "agree"}, "in_rev-vdW-DF2": {"copies_by_their_bonds": {"C to 2 Co and 2 Si": 1}, "bonds_to_the_slab_Å": {"C–Co": "1.92", "C–Si": "1.81"}, "mean_bader_charge_e": -1.97, "work_function_eV": 5.12, "largest_move_of_a_slab_atom_Å": 0.34, "the_last_copy's_wavenumbers_cm-1": "435 515 805", "structure_Å": "C 4.41 3.56 0.73"}}, {"copies": 3, "per_nm²": 2.5, "each_further_copy_eV": {"rev-vdW-DF2": 2.41, "r²SCAN+rVV10": 2.41, "optB88-vdW": 2.41, "RPBE": 2.65, "range": "0.24 eV, 10% of their mean size (0.00 eV without RPBE)", "signs": "agree"}, "mean_of_all_copies_eV": {"rev-vdW-DF2": 2.35, "r²SCAN+rVV10": 2.35, "optB88-vdW": 2.34, "RPBE": 2.59}, "in_rev-vdW-DF2": {"copies_by_their_bonds": {"C to 2 Co and 2 Si": 3}, "bonds_to_the_slab_Å": {"C–Co": "1.90 to 2.01", "C–Si": "1.79 to 1.81"}, "to_the_nearest_other_copy_Å": "3.81 to 5.54", "mean_bader_charge_e": -1.98, "work_function_eV": 5.17, "largest_move_of_a_slab_atom_Å": 0.41, "the_last_copy's_wavenumbers_cm-1": "427 499 817", "structure_Å": "C 1.79 10.66 0.79; C 10.80 1.79 0.79; C 9.46 5.36 0.70"}}, {"copies": 6, "per_nm²": 4.9, "mean_of_all_copies_eV": {"rev-vdW-DF2": 2.48, "r²SCAN+rVV10": 2.54, "optB88-vdW": 2.46, "RPBE": 2.76}, "in_rev-vdW-DF2": {"copies_by_their_bonds": {"C to 2 Co and 2 Si": 5, "C to 1 Co and 3 Si": 1}, "bonds_to_the_slab_Å": {"C–Co": "1.90 to 2.17", "C–Si": "1.79 to 1.90"}, "to_the_nearest_other_copy_Å": "3.08 to 3.87", "copies_under_a_slab_atom": 1, "mean_bader_charge_e": -1.99, "work_function_eV": 5.08, "largest_move_of_a_slab_atom_Å": 1.52, "the_last_copy_is_bonded": "C to 2 Co and 2 Si", "the_last_copy's_wavenumbers_cm-1": "351 426 830", "structure_Å": "C 3.05 7.20 0.82; C 4.32 3.52 0.75; C 9.07 5.31 0.57; C 8.48 2.33 1.03; C 8.24 8.88 0.80; C 5.96 0.01 0.62"}}, {"copies": 9, "per_nm²": 7.4, "mean_of_all_copies_eV": {"rev-vdW-DF2": 2.48, "r²SCAN+rVV10": 2.62, "optB88-vdW": 2.46, "RPBE": 2.82}, "in_rev-vdW-DF2": {"copies_by_their_bonds": {"C to 2 Co and 2 Si": 4, "C to 2 Co and 3 Si": 2, "C to 3 Si": 1, "C to 1 Co and 2 Si": 1, "C to 1 Co and 3 Si": 1}, "bonds_to_the_slab_Å": {"C–Co": "1.82 to 2.29", "C–Si": "1.78 to 2.11"}, "to_the_nearest_other_copy_Å": "2.76 to 3.48", "copies_under_a_slab_atom": 2, "mean_bader_charge_e": -1.99, "work_function_eV": 5.02, "largest_move_of_a_slab_atom_Å": 1.68, "the_last_copy_is_bonded": "C to 1 Co and 3 Si", "the_last_copy's_wavenumbers_cm-1": "429 487 680", "structure_Å": "C 3.25 7.43 0.44; C 4.44 4.00 0.68; C 8.23 8.60 0.50; C 3.58 10.08 -0.29; C -1.02 5.01 -0.24; C 8.52 1.76 0.51; C 1.26 3.39 1.06; C 0.29 9.27 0.65; C 7.23 5.81 0.90"}}, {"copies": 10, "per_nm²": 8.2, "mean_of_all_copies_eV": {"rev-vdW-DF2": 2.51, "r²SCAN+rVV10": 2.64, "optB88-vdW": 2.48, "RPBE": 2.82}, "in_rev-vdW-DF2": {"copies_by_their_bonds": {"C to 2 Co and 2 Si": 4, "C to 3 Si": 3, "C to 2 Co and 3 Si": 1, "C to 1 Co and 2 Si": 1, "C to 1 Co and 3 Si": 1}, "bonds_to_the_slab_Å": {"C–Co": "1.84 to 2.09", "C–Si": "1.76 to 1.99"}, "to_the_nearest_other_copy_Å": "2.88 to 3.38", "copies_under_a_slab_atom": 1, "mean_bader_charge_e": -2.13, "work_function_eV": 5.31, "largest_move_of_a_slab_atom_Å": 1.64, "the_last_copy_is_bonded": "C to 1 Co and 3 Si", "the_last_copy's_wavenumbers_cm-1": "330 575 846", "structure_Å": "C 0.93 3.24 1.16; C -2.82 8.52 0.75; C 2.91 10.58 -0.40; C 9.47 5.22 0.84; C 5.79 7.04 1.24; C 0.42 9.33 0.34; C 2.87 6.98 0.58; C 4.42 3.97 0.87; C 8.02 2.50 1.26; C 10.43 0.83 -0.20"}}, {"copies": 11, "per_nm²": 9.1, "mean_of_all_copies_eV": {"rev-vdW-DF2": 2.52, "r²SCAN+rVV10": 2.66, "optB88-vdW": 2.48, "RPBE": 2.83}, "in_rev-vdW-DF2": {"copies_by_their_bonds": {"C to 2 Co and 2 Si": 4, "C to 2 Co and 3 Si": 2, "C to 3 Si": 2, "C to 1 Co and 2 Si": 2, "C to 1 Co and 3 Si": 1}, "bonds_to_the_slab_Å": {"C–Co": "1.76 to 2.23", "C–Si": "1.78 to 2.11"}, "to_the_nearest_other_copy_Å": "2.69 to 3.30", "copies_under_a_slab_atom": 1, "mean_bader_charge_e": -2.05, "work_function_eV": 5.13, "largest_move_of_a_slab_atom_Å": 1.46, "the_last_copy_is_bonded": "C to 1 Co and 2 Si", "the_last_copy's_wavenumbers_cm-1": "283 612 800", "structure_Å": "C 5.54 7.20 0.37; C 0.00 8.82 0.92; C -1.82 5.10 0.98; C 4.96 0.84 0.51; C 1.22 3.86 1.27; C 7.36 -0.47 -0.29; C 7.97 2.25 1.25; C 2.66 7.61 0.37; C 4.48 4.28 0.50; C 10.93 1.11 0.41; C -3.21 9.32 0.55"}}], "denser_layers": "With 12 copies DFT's relaxations left no such layer: one of the slab's atoms left its site (1 start). So the last row is where the search ended, and a real layer may saturate before or after it.", "unevenness": "In rev-vdW-DF2 these counts lie above patches of a thinner and a denser layer: 6 (0.20 eV a cell). Either the copies gather into islands, or the denser layer rebuilds the face, or the cell or the search missed a lower arrangement.", "lower_structures": ["In rev-vdW-DF2, with 11 in the cell, a start in which one of the slab's atoms left its site ended 1.18 eV a cell lower, so that layer is at best metastable."], "whether_the_methods_agree_on_further_copies": {"margin_eV": 0.05, "on_each_member's_sign": {"agree": 2, "disagree": 0}, "on_each_pair's_order": {"agree": 1, "disagree": 0}}, "doubts": ["Some of these results are doubtful; see the notes after them."], "notes_on_the_results": {"doubts": ["With 6, 9, 10, 11 in the cell, atoms of the slab move by up to 1.7 Å, which the listed structures don't show. So those energies include a lifting of atoms or a rebuilding of the face, which wasn't searched for itself. They can lie several eV a cell above the lowest, so no further copy's energy is listed between such a row and the next."]}, "run_times": ["a search for a fragment's layers with the learned potential PET-MAD (108 atoms): 5,288 s on 16 vCPUs (Intel Xeon).", "anneals by molecular dynamics, and relaxations with a learned potential, and not DFT, 7 runs (91 to 102 atoms): 89 to 147 s each on one shared H100.", "relaxations with a learned potential, and not DFT, 7 runs (91 to 102 atoms): 1 to 2 s each on one shared H100.", "rev-vdW-DF2 relaxation of a slab in our DFT code, 22 runs (90 to 102 atoms): 25 to 540 s each on 16 vCPUs (AMD EPYC, Intel Xeon).", "rev-vdW-DF2 single point on a slab in our DFT code, with a search for lower electronic states, 8 runs (90 to 101 atoms): 28 to 806 s each on 16 vCPUs (AMD EPYC, Intel Xeon).", "r²SCAN+rVV10 single point on a slab in our DFT code, with a search for lower electronic states, 7 runs (90 to 101 atoms): 116 to 256 s each on 16 vCPUs (AMD EPYC, Intel Xeon).", "optB88-vdW single point on a slab in our DFT code, with a search for lower electronic states, 7 runs (90 to 101 atoms): 42 to 166 s each on 16 vCPUs (AMD EPYC, Intel Xeon).", "RPBE single point on a slab in our DFT code, with a search for lower electronic states, 7 runs (90 to 101 atoms): 35 to 115 s each on 16 vCPUs (AMD EPYC, Intel Xeon).", "rev-vdW-DF2 force constants of an adsorbate by finite differences in our DFT code, 6 runs (91 to 101 atoms): 67 to 338 s each on 16 vCPUs (AMD EPYC, Intel Xeon)."]}